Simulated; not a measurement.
{"formula": "Zn2Ti2SnO7", "space_group": "Cmcm", "property": "phonon spectrum", "method": {"name": "harmonic phonons by finite displacements in r²SCAN", "program": "Our DFT code for the forces and phonopy 4.13 for the interpolation, with our own scripts for the force constants and sums", "known_error": "In our tests of r²SCAN, 11 of 136 crystals with a measured structure had an imaginary mode, and in 7 crystals whose lowest mode was at 20i to 73i cm⁻¹, VASP's lay within 9 cm⁻¹ of it."}, "notes": ["The force constants are from frozen waves at 6 distinct wavevectors, on a superlattice that is at least 13 Å across.", "The LO–TO splitting is from Born charges and ε∞ found by perturbation theory in our DFT code with r²SCAN.", "The optical frequencies at Γ are without the shift of the longitudinal modes.", "The zone's boundary is listed only where a wave doubles the cell.", "The dispersion's lines are in the reciprocal axes of the conventional cell, and run from Γ up to the wave that doubles the primitive cell. A point with * is interpolated, which is least sure for the lowest branches, and can make a real mode imaginary. At ζ = 0 the longitudinal modes have their shift for that direction.", "A negative frequency is an imaginary one.", "Wavevectors q are in the reciprocal axes of the conventional cell.", "The values leave out spin–orbit coupling.", "The remaining notes are on the crystal's structure and ground state.", "The gap in r²SCAN is typically 20 to 30% too narrow, by our tests."], "caution": "Some of these results are doubtful; see the notes after them.", "values": {"has_imaginary_modes": true, "most_imaginary_frequency_cm-1": -28, "most_imaginary_at": "Γ", "highest_frequency_cm-1": 839, "optical_frequencies_at_gamma_cm-1": [-28, 42, 61, 85, 102, 105, 106, 108, 109, 114, 117, 118, 124, 131, 133, 138, 141, 141, 144, 151, 181, 190, 191, 209, 214, 218, 232, 245, 248, 257, 258, 262, 263, 284, 286, 288, 293, 313, 328, 335, 342, 374, 375, 387, 387, 400, 421, 425, 429, 488, 492, 531, 546, 551, 560, 565, 568, 656, 679, 686, 701, 717, 719, 731, 753, 758, 773, 785, 809], "highest_longitudinal_frequency_at_gamma_cm-1": 839, "frequencies_at_zone_boundary_cm-1": {"q = (1, 0, 0)": [-23, 36, 59, 68, 69, 74, 83, 89, 98, 104, 108, 111, 111, 112, 121, 122, 135, 139, 141, 145, 145, 163, 179, 182, 182, 183, 208, 221, 225, 231, 248, 249, 253, 253, 256, 262, 272, 283, 297, 299, 303, 322, 326, 356, 371, 385, 388, 399, 403, 425, 431, 451, 487, 493, 536, 546, 553, 559, 565, 598, 660, 676, 697, 707, 708, 724, 740, 752, 774, 790, 807, 829], "q = (1/2, 1/2, 0)": [-22, 38, 40, 55, 57, 58, 74, 89, 95, 96, 106, 107, 118, 121, 124, 128, 129, 135, 138, 142, 145, 152, 157, 178, 196, 204, 212, 225, 230, 236, 241, 246, 247, 249, 255, 265, 267, 285, 293, 306, 315, 320, 329, 360, 377, 378, 385, 387, 398, 425, 434, 435, 490, 490, 537, 538, 551, 574, 574, 578, 670, 684, 688, 693, 704, 726, 742, 762, 768, 771, 806, 838], "q = (0, 0, 1/2)": [-16, -16, 65, 65, 86, 86, 95, 95, 101, 101, 114, 114, 116, 116, 122, 122, 126, 126, 148, 148, 163, 163, 169, 169, 173, 173, 218, 218, 230, 230, 244, 244, 263, 263, 271, 271, 282, 282, 305, 305, 305, 305, 335, 335, 382, 382, 399, 399, 404, 404, 414, 414, 518, 518, 522, 522, 562, 562, 570, 570, 668, 668, 682, 682, 739, 739, 770, 770, 787, 787, 806, 806], "q = (1/2, 1/2, 1/2)": [34, 34, 67, 67, 70, 70, 77, 77, 89, 89, 103, 103, 118, 118, 121, 121, 133, 133, 142, 142, 147, 147, 176, 176, 182, 182, 215, 215, 234, 234, 245, 245, 261, 261, 279, 279, 280, 280, 297, 297, 303, 303, 332, 332, 383, 383, 400, 400, 404, 404, 421, 421, 519, 519, 522, 522, 556, 556, 582, 582, 662, 662, 691, 691, 728, 728, 770, 770, 778, 778, 808, 808], "q = (1, 0, 1/2)": [52, 52, 63, 63, 65, 65, 78, 78, 93, 93, 108, 108, 115, 115, 118, 118, 130, 130, 143, 143, 151, 151, 175, 175, 186, 186, 205, 205, 234, 234, 244, 244, 256, 256, 263, 263, 288, 288, 293, 293, 314, 314, 330, 330, 383, 383, 405, 405, 406, 406, 420, 420, 518, 518, 518, 518, 546, 546, 582, 582, 666, 666, 708, 708, 734, 734, 768, 768, 772, 772, 808, 808]}, "dispersion_cm-1": {"(ζ, 0, 0)": {"ζ = 0": [-28, 0, 0, 0, 42, 61, 85, 102, 105, 106, 108, 114, 117, 118, 123, 124, 131, 138, 141, 141, 143, 151, 157, 181, 190, 191, 209, 214, 218, 245, 247, 248, 258, 258, 262, 263, 284, 286, 288, 293, 313, 328, 335, 342, 374, 387, 387, 400, 421, 424, 425, 429, 488, 492, 531, 546, 551, 560, 565, 625, 656, 679, 686, 701, 717, 719, 731, 758, 771, 785, 809, 834], "ζ = 1/2*": [-24, 37, 39, 42, 63, 70, 86, 86, 101, 108, 108, 110, 113, 116, 116, 128, 131, 136, 142, 145, 147, 155, 167, 177, 185, 188, 214, 221, 231, 235, 240, 249, 253, 257, 257, 264, 274, 288, 294, 294, 308, 325, 332, 349, 372, 385, 388, 401, 406, 427, 428, 442, 487, 492, 533, 546, 552, 559, 565, 611, 658, 678, 690, 712, 714, 714, 737, 755, 772, 788, 808, 831], "ζ = 1": [-23, 36, 59, 68, 69, 74, 83, 89, 98, 104, 108, 111, 111, 112, 121, 122, 135, 139, 141, 145, 145, 163, 179, 182, 182, 183, 208, 221, 225, 231, 248, 249, 253, 253, 256, 262, 272, 283, 297, 299, 303, 322, 326, 356, 371, 385, 388, 399, 403, 425, 431, 451, 487, 493, 536, 546, 553, 559, 565, 598, 660, 676, 697, 707, 708, 724, 740, 752, 774, 790, 807, 829]}, "(0, ζ, 0)": {"ζ = 0": [-28, 0, 0, 0, 42, 61, 85, 102, 105, 106, 108, 109, 114, 117, 118, 124, 131, 133, 138, 141, 141, 144, 151, 186, 190, 209, 214, 218, 221, 232, 245, 248, 257, 258, 262, 263, 284, 286, 288, 295, 313, 328, 342, 345, 374, 375, 387, 387, 400, 421, 429, 448, 488, 492, 531, 546, 551, 565, 568, 579, 656, 679, 686, 701, 719, 731, 753, 754, 758, 773, 809, 839], "ζ = 1/2*": [-22, 34, 38, 55, 62, 71, 77, 86, 87, 98, 103, 105, 116, 118, 122, 124, 128, 135, 141, 144, 152, 154, 165, 172, 184, 212, 216, 220, 224, 234, 241, 249, 249, 255, 258, 261, 267, 289, 289, 303, 316, 318, 328, 360, 374, 378, 385, 387, 398, 425, 427, 447, 490, 490, 536, 539, 551, 569, 576, 579, 670, 679, 688, 702, 703, 726, 743, 763, 766, 771, 805, 836], "ζ = 1": [-23, 36, 59, 68, 69, 74, 83, 89, 98, 104, 108, 111, 111, 112, 121, 122, 135, 139, 141, 145, 145, 163, 179, 182, 182, 183, 208, 221, 225, 231, 248, 249, 253, 253, 256, 262, 272, 283, 297, 299, 303, 322, 326, 356, 371, 385, 388, 399, 403, 425, 431, 451, 487, 493, 536, 546, 553, 559, 565, 598, 660, 676, 697, 707, 708, 724, 740, 752, 774, 790, 807, 829]}, "(0, 0, ζ)": {"ζ = 0": [0, 0, 0, 42, 61, 85, 95, 102, 105, 106, 109, 113, 114, 117, 118, 124, 131, 133, 138, 141, 143, 151, 181, 187, 190, 191, 214, 218, 226, 232, 245, 253, 257, 258, 262, 263, 284, 286, 288, 293, 313, 328, 335, 342, 374, 375, 387, 399, 400, 421, 425, 429, 488, 500, 531, 546, 551, 560, 565, 568, 679, 686, 701, 717, 719, 731, 753, 758, 773, 785, 809, 825], "ζ = 1/4*": [33, 34, 62, 66, 66, 79, 81, 92, 104, 105, 109, 112, 112, 112, 122, 123, 124, 131, 135, 154, 158, 166, 171, 174, 178, 191, 220, 223, 233, 233, 236, 245, 252, 265, 265, 270, 280, 284, 296, 297, 308, 322, 334, 339, 378, 378, 392, 400, 400, 416, 418, 423, 497, 509, 529, 538, 555, 563, 566, 570, 669, 682, 688, 694, 729, 750, 756, 763, 773, 791, 804, 821], "ζ = 1/2": [-16, -16, 65, 65, 86, 86, 95, 95, 101, 101, 114, 114, 116, 116, 122, 122, 126, 126, 148, 148, 163, 163, 169, 169, 173, 173, 218, 218, 230, 230, 244, 244, 263, 263, 271, 271, 282, 282, 305, 305, 305, 305, 335, 335, 382, 382, 399, 399, 404, 404, 414, 414, 518, 518, 522, 522, 562, 562, 570, 570, 668, 668, 682, 682, 739, 739, 770, 770, 787, 787, 806, 806]}}, "density_of_states": {"bin_width_cm-1": 50, "percent_of_modes": [3, 10, 15, 8, 9, 10, 6, 5, 6, 1, 5, 5, 0, 5, 4, 5, 3], "percent_imaginary": 0.2}, "mean_frequency_cm-1": null, "zero_point_energy_meV_per_atom": null, "vibrational_entropy_J_per_K_mol_atoms": null, "isochoric_heat_capacity_J_per_K_mol_atoms": null}, "structure": {"cell": {"a": 14.017, "b": 7.145, "c": 6.522}, "sites": [["Zn", "8e", 0.1945, 0, 0], ["Ti", "8g", 0.1162, 0.3653, 0.25], ["Sn", "4c", 0, 0.8146, 0.25], ["O", "4c", 0, 0.5113, 0.25], ["O", "8g", 0.2301, 0.4868, 0.25], ["O", "16h", 0.1136, 0.2233, 0.0238]], "relaxed_in": "r²SCAN", "starting_structure": "a calculated one from the Alexandria database"}, "ground_state": {"method": "r²SCAN", "program": "our DFT code", "energy_above_hull_meV_per_atom": 112, "magnetic_order": "none"}, "notes_on_the_results": {"notes": ["There are imaginary modes at 4 of the 6 wavevectors that were calculated. The lowest calculated mode is 28i cm⁻¹ at Γ. It has 69% of its kinetic energy on Sn and 17% on O, and moves the atoms mostly along c. Sn moves furthest. So the crystal would distort at 0 K, unless zero-point motion prevents it. Heat can make such a structure stable, which harmonic phonons can't show.", "The sums over the modes don't count as values, since they need every mode to be real. With every imaginary mode, which is 0.2% of all, taken as a real one of the same size, the sums over the zone give a mean frequency of 337 cm⁻¹, a zero-point energy of 62.7 meV per atom, and at 298 K an entropy of 23.2 and a heat capacity of 19.4 J/(K·mol of atoms). The lowest gap in the spectrum runs from 361 to 371 cm⁻¹."]}, "run_times": {"this_property": ["Our DFT code, r²SCAN single point (24 atoms, 48 k-points): 28 s on 4 vCPUs (Intel Xeon).", "Our DFT code, r²SCAN single point, 92 runs: from 7 s (24 atoms, 48 k-points) to 52 s (48 atoms, 24 k-points) on 16 vCPUs, summing to 36 min.", "Our DFT code, r²SCAN DFPT permittivity and Born charges with their ground state (24 atoms, 48 k-points, further k-points of its own for the field's response): 15 s on 16 vCPUs (Intel Xeon).", "phonopy, phonon spectrum and thermal properties from given force constants (24 atoms): 17 s on 4 vCPUs (Intel Xeon).", "phonopy, phonon density of states from given force constants (24 atoms): 6 s on 4 vCPUs (Intel Xeon).", "phonopy, phonon dispersion from given force constants (24 atoms): 2 s on 4 vCPUs (Intel Xeon).", "Together these used 9.6 vCPU-hours."]}}